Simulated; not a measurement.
{"formula": "Gd5Bi3", "space_group": "Pnma", "property": "Mössbauer parameters", "of": {"nucleus": "155Gd"}, "method": {"name": "r²SCAN+rVV10", "program": "dft", "known_error": "In our tests its isomer shifts missed 17 measured ones by 0.02 mm/s on average, of a range of 0.7."}, "notes": ["The parameters are for atoms at rest. Velocities are for the γ ray of 86.5 keV. The coupling is eQVzz, for the ground level's tabulated quadrupole moment Q of +1270 mb (Stone, IAEA, INDC(NDS)-0833, 2021). A site's number counts its element's sites in the structure's order.", "The isomer shift is against a source in SmPd₃, from the density at the nucleus by a straight line that is fitted to the measured shifts of 17 sites. Thirteen of those sites are in closely related silicides, and none is in an oxide. In our tests on three metals, Vzz was 0.4 to 1.6 times the measured one.", "Spin–orbit coupling is left out, which can move the gradients at and beside Gd and Bi. In our tests it moved some heavy elements' by next to nothing, and Bi's in Bi₂Se₃ by over half.", "The gradients are those of the magnetic state, whose order, uneven filling of the orbitals or slight distortion can give a site a gradient or an asymmetry that the structure's symmetry forbids.", "Where the asymmetry is near 1, the signs and Vzz's axis say little."], "caution": "The crystal's structure or ground state is in some doubt; see the notes after the results.", "values": {"sites": {"Gd1": {"isomer_shift_mm_per_s": 0.43, "quadrupole_coupling_mm_per_s": 2.69, "Vzz_1e21_V_per_m2": 6.12, "asymmetry": 0.44, "Vzz_axis": "along b"}, "Gd2": {"isomer_shift_mm_per_s": 0.54, "quadrupole_coupling_mm_per_s": 2.64, "Vzz_1e21_V_per_m2": 6.0, "asymmetry": 0.9, "Vzz_axis": "along b"}, "Gd3": {"isomer_shift_mm_per_s": 0.51, "quadrupole_coupling_mm_per_s": -5.59, "Vzz_1e21_V_per_m2": -12.7, "asymmetry": 0.65, "Vzz_axis": "at 12° to its shortest bond (to Bi)"}, "Gd4": {"isomer_shift_mm_per_s": 0.42, "quadrupole_coupling_mm_per_s": -4.6, "Vzz_1e21_V_per_m2": -10.4, "asymmetry": 0.79, "Vzz_axis": "at 12° to its shortest bond (to Bi)"}}, "mean_isomer_shift_mm_per_s": 0.46}, "structure": {"cell": {"a": 8.213, "b": 9.538, "c": 12.251}, "sites": [["Gd", "4c", 0.029, 0.25, 0.0101], ["Gd", "4c", 0.1811, 0.25, 0.2702], ["Gd", "4c", 0.3609, 0.25, 0.7948], ["Gd", "8d", 0.1968, 0.0596, 0.5591], ["Bi", "4c", 0.4163, 0.25, 0.0471], ["Bi", "8d", 0.0728, 0.0055, 0.8268]], "relaxed_in": "r²SCAN+rVV10", "starting_structure": "a calculated one from the Open Quantum Materials Database"}, "ground_state": {"method": "r²SCAN+rVV10", "program": "dft", "energy_above_hull_meV_per_atom": 7, "magnetic_order": "antiferromagnetic", "kind_of_order_is_decided_in_this_method": false}, "notes_on_the_results": {"notes": ["No hyperfine field is given, since in our tests at Eu and Gd its contact part was 3 to 8 times the whole measured field.", "The remaining notes are on the crystal's structure and ground state.", "Another structure of this formula, one built by analogy with a form of Tb₅Bi₃, in space group P6_3/mcm, lies 7 meV per atom below the crystal.", "The magnetic order is undecided, since the lowest states are too close to rank with confidence.", "Against the structure on which the magnetic orders were first compared, the lowest one's relaxation shifts atoms by up to 0.12 Å.", "r²SCAN+rVV10 can choose the wrong magnetic order in a metal."]}, "run_times": {"this_property": ["r²SCAN+rVV10 single point with electric field gradients, 2 runs (32 atoms, spin-polarised): 3.8 min (72 k-points) and 21 min (120 k-points) on 16 vCPUs."]}}